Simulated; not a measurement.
{"formula": "Y6PtTe5", "space_group": "C2/m", "property": "orbital make-up of the electronic states", "method": {"name": "r²SCAN+rVV10, with Löwdin's projections of the states", "program": "our DFT code", "known_error": "In our tests on 61 crystals, our DFT code and VASP agreed within 0.05 eV on a centre and 1 point on a share nine times in ten, but another choice of orbitals often changes a share by 10 to 60% of itself, and typically moves a centre by 0.1 eV, or by 0.3 for an early metal's d and 0.7 for a metal's p."}, "notes": ["Our DFT code projects the states on free atoms' orbitals, made orthogonal by Löwdin's method, and our own script averages over energy, so counts and shares are approximate.", "A shell's centre is the mean energy of the middle 80% of its filled states, over all its element's atoms, and its marks are the means around their 10% and 90% points. Its count includes its share of the bonds, so a formally empty shell has one too.", "Energies are from the Fermi level, and states are counted down to −12 eV, or −17 for Y 4d, Te 5s and Te 5p. A shell may have gaps between its marks, so its centre is a mean and needn't be a level. Weight in a distant band can pull a mark far out, and the centre too.", "Densities of states are of both spins, and are converged to about 5%, except beside narrow peaks and in dips. Those at the Fermi level are averaged over about 0.1 eV, so beside a steep edge they take in its tail.", "The rest of the states lies in shells that aren't named, such as most elements' outer s, or in no orbital, as between the atoms. Most metals' empty p shells aren't projected on, so their neighbours' counts and shares take in part of that weight.", "The d shell of Y is wide enough to take in part of the neighbours' states, so its weight in the filled states and at the Fermi level can be too high.", "These states are calculated without spin–orbit coupling, which would split Pt 5d and Te 5p."], "structure": {"cell": {"a": 7.55, "b": 13.033, "c": 7.505, "beta": 109.45}, "sites": [["Y", "4i", 0.2199, 0, 0.766], ["Y", "8j", 0.2233, 0.1495, 0.2252], ["Pt", "2a", 0, 0, 0], ["Te", "2d", 0, 0.5, 0.5], ["Te", "4g", 0, 0.3355, 0], ["Te", "4h", 0, 0.1801, 0.5]], "relaxed_in": "r²SCAN+rVV10", "starting_structure": "a calculated one from the Alexandria database"}, "values": {"filled_shells": {"Y 4d": {"electrons_per_atom": 2.1, "centre_eV": -2.86, "lower_mark_eV": null, "upper_mark_eV": -0.3}, "Pt 5d": {"electrons_per_atom": 8.7, "centre_eV": -3.82, "lower_mark_eV": -4.2, "upper_mark_eV": -3.3}, "Te 5s": {"electrons_per_atom": 1.7, "centre_eV": -12.4, "lower_mark_eV": -12.8, "upper_mark_eV": -12.0}, "Te 5p": {"electrons_per_atom": 4.6, "centre_eV": -4.03, "lower_mark_eV": -5.3, "upper_mark_eV": -2.9}}, "states_at_the_fermi_level_per_eV_per_atom": 0.23, "mean_states_per_eV_per_atom_in_ranges_from_the_fermi_level": {"−1.5 to 0 eV": 0.33, "−0.3 to 0 eV": 0.55, "0 to 0.3 eV": 0.18, "0 to 1.5 eV": 0.49}, "shares_at_the_fermi_level_percent": {"Y 4d": 75, "Te 5p": 8, "Pt 5d": 2, "the rest": 14}, "states_at_the_fermi_level_per_eV_per_atom_of_its_element": {"Y 4d": 0.35, "Pt 5d": 0.069, "Te 5s": 0.002, "Te 5p": 0.044}}, "ground_state": {"method": "r²SCAN+rVV10", "program": "our DFT code", "energy_above_hull_meV_per_atom": 0, "magnetic_order": "none"}, "notes_on_the_results": {"notes": ["Part of Y 4d lies far down, among the s bands, which pull its lower mark down to −7.7 eV, so that isn't given as a value.", "Within 1.5 eV of the Fermi level the density of states, per eV and atom and averaged over about 0.1 eV, is highest (1.00) at −0.35 eV. It stays above half of that from −0.62 to −0.12 eV. Unaveraged, it is under 0.002, as in a gap or a very light band, from about −2.33 to −0.78 eV."]}, "run_times": {"this_property": ["Our DFT code, r²SCAN+rVV10 single point with density of states (12 atoms, 180 k-points, 1,210-point k-mesh for the density of states): 70 s on 16 vCPUs (AMD EPYC)."]}}